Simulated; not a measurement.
{"formula": "ScMnRh2", "space_group": "P4/mmm", "property": "electric field gradients and quadrupole couplings", "method": {"name": "r²SCAN", "program": "dft", "known_error": "In our tests on 74 crystals, none a known magnet or with a U, 83 quadrupole couplings lay typically 10% from the measured ones, but small ones can be far off, and in four salts with nearly degenerate d orbitals Fe's Mössbauer splittings were mostly 1.6 to 3 times too large."}, "notes": ["The gradients are for atoms at rest. Vzz is the tensor's principal value of largest size. A coupling is the size of eQVzz/h, for the isotope's tabulated quadrupole moment Q (Stone, IAEA, INDC(NDS)-0833, 2021).", "The gradients are those of the magnetic state, whose order, uneven filling of the orbitals or slight distortion can give a site a gradient or an asymmetry that the structure's symmetry forbids. Where it makes a site's atoms differ, the largest is given. An NQR line leaves out the hyperfine field of that order, which would split it.", "The remaining notes are on the crystal's structure and ground state.", "A non-collinear magnetic order, of which none was calculated, may be lower.", "r²SCAN can give a metal moments that are too large, or that the real one lacks, and can choose the wrong order."], "caution": "Some of these results are doubtful; see the notes after them.", "values": {"sites": {"Sc": {"Vzz_1e21_V_per_m2": -0.52, "asymmetry": 0.0, "Vzz_axis": "along c", "isotope": "45Sc", "quadrupole_coupling_size_MHz": 2.79, "highest_NQR_line_MHz": 0.598}, "Mn": {"Vzz_1e21_V_per_m2": 0.46, "asymmetry": 0.0, "isotope": "55Mn", "quadrupole_coupling_size_MHz": 3.71, "highest_NQR_line_MHz": 1.11}, "Rh": {"Vzz_1e21_V_per_m2": 0.8, "asymmetry": 0.0}}}, "structure": {"cell": {"a": 3.147, "c": 6.172}, "sites": [["Sc", "1a", 0, 0, 0], ["Mn", "1b", 0, 0, 0.5], ["Rh", "2h", 0.5, 0.5, 0.2583]], "relaxed_in": "r²SCAN", "starting_structure": "a calculated one from the Alexandria database"}, "ground_state": {"method": "r²SCAN", "program": "dft", "energy_above_hull_meV_per_atom": 43, "magnetic_order": "ferromagnetic", "kind_of_order_is_decided_in_this_method": false}, "notes_on_the_results": {"notes": ["At Mn and Rh, a coarser mesh of k-points may change the gradient by up to a quarter, or by 0.04 × 10²¹ V/m² where it is small.", "The remaining notes are on the crystal's structure and ground state.", "The crystal lies 43 meV per atom above another structure of this formula, one from OQMD in space group P4/mmm too but with its atoms arranged differently.", "The magnetic order is undecided, since the lowest states are too close to rank with confidence."]}, "run_times": {"this_property": ["r²SCAN single point with electric field gradients, 2 runs (4 atoms, spin-polarised): 26 s (6,084 k-points) and 64 s (16,250 k-points) on 16 vCPUs (Intel Xeon)."]}}